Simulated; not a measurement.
{"formula": "Y2PdAg", "space_group": "P2_1/m", "property": "optical response and colour of a metal", "method": {"name": "r²SCAN", "program": "dft", "known_error": "In our tests on 21 metals, its reflectance near 633 nm missed the measured one by 4 percentage points in the median, but by 19 to 28 in copper, TiN and AuAl₂, and in an earlier test by 38 in VN."}, "notes": ["The spectrum is that of independent particles, without local fields or spin–orbit coupling. The free electrons' damping isn't calculated, but taken as 0.1 eV. The transitions between bands are smeared by 0.1 eV, and their lifetimes, which would smooth peaks and dips, are left out.", "A reflectance is a flat surface's at normal incidence, and the colour is that of its mirror reflection in daylight. They and ε are means over polarisations. The film is free-standing and has that mean ε, and the sunlight is AM1.5G. The sphere is far smaller than the wavelength, and a value for a range is a mean over photon energy. The dip is the lowest clear local minimum from 390 to 750 nm, and its place is only rough.", "r²SCAN puts the filled d bands of Ag too high, so any transitions from them begin too low, in a true metal by some tenths of an eV.", "The lowest plasmon is taken as the first energy at which ε₁ rises through zero with an ε₂ under 2, or under 5 if that zero is sharp. The strongest peak of energy loss can lie far higher. Over 8 eV ε₁ often grazes zero, so the plasmon can be many eV wide, and another zero could have counted. Its energy hasn't been tested against measurement."], "values": {"unscreened_plasma_energy_of_free_electrons_eV": 3.76, "least_unscreened_plasma_energy_over_polarisations_eV": 3.08, "polarisation_of_plasmon_and_onset": "in the direction in which the crystal conducts best", "lowest_plasmon_eV": 11.63, "interband_onset_eV": null, "reflectance_percent": {"450 nm": 43, "550 nm": 53, "633 nm": 55, "650 nm": 56}, "permittivity_at_633_nm": {"ε1": -5.2, "ε2": 12}, "dip_in_reflectance": {"wavelength_nm": 400, "reflectance_percent": 33}, "interband_ε2": {"0.5 eV": 56, "0.75 eV": 53, "1 eV": 35, "1.25 eV": 25, "1.5 eV": 18, "2 eV": 12, "3 eV": 5.6, "5 eV": 5.2}, "plasmonic_quality_−ε1/ε2_at_633_nm": 0.44, "colour_CIELAB": {"L*": 78, "a*": -2, "b*": 10, "C*": 10}, "sunlight_absorbed_by_an_opaque_piece_percent": 39, "daylight_through_a_10_nm_film_percent": 38, "width_of_hyperbolic_range_eV": 0.0, "absorption_of_a_small_sphere_in_water_um2_per_um3": {"400 to 700 nm": 29, "700 to 1350 nm": 6.6}, "mean_interband_ε2_from_800_to_2500_nm": 37}, "structure": {"cell": {"a": 5.667, "b": 4.669, "c": 7.543, "beta": 109.84}, "sites": [["Y", "2e", 0.2326, 0.25, 0.4285], ["Y", "2e", 0.2146, 0.25, 0.9331], ["Pd", "2e", 0.66, 0.25, 0.7923], ["Ag", "2e", 0.6701, 0.25, 0.2888]], "relaxed_in": "r²SCAN", "starting_structure": "a guess, made by putting other elements into a known structure and scaling its cell"}, "ground_state": {"method": "r²SCAN", "program": "dft", "energy_above_hull_meV_per_atom": 7, "magnetic_order": "none"}, "notes_on_the_results": {"notes": ["The free electrons' plasma energy is 3.76 eV (4.2 along b, 3.9 along c and 3.1 perpendicular to the bc plane). The plasmon is given for light polarised in the direction in which the crystal conducts best. That polarisation's ε₁ first rises through zero at 2.47 eV, but with an ε₂ of 5.8 that is too damped to count as a plasmon. The lowest zero that is sharp, or has little loss, is the plasmon at 11.63 eV.", "Up to 8 eV, the mean ε₂ of the transitions between bands has local peaks of 8.2 at 3.9 eV and 5.5 at 6.1 eV. For light polarised in the direction in which the crystal conducts best, the ε₂ of the transitions between bands is already over 1 at 0.3 eV, the lowest energy that is looked at, so no onset is given. A clear window, in which it stays under 1 just above the plasmon, is looked for only where the plasmon lies under 5 eV.", "At 633 nm, by axis, ε is −7.4 + 14i nearly perpendicular to the bc plane, −5.6 + 13i at 4° from c and −2.7 + 8.6i along b. Depending on the polarisation, the reflectance runs from 48 to 61%, a contrast of 13 points.", "Between 0.5 and 5 eV, a small sphere of it in water absorbs with its most prominent peak at 2.91 eV, where its cross-section for each volume is 42 μm² per μm³ and ε is −1.9 + 5.4i for the polarisation that absorbs most. By 5 eV that cross-section has risen further, to 86. The sphere's plasmon needs ε₁ near −3.5 and a small ε₂.", "From 5.86 eV to 6.97 eV, ε₁ is negative for one polarisation and positive for another, and that is the widest of several such stretches. But to count as hyperbolic it has to be larger in size than ε₂ in both, and no such range is 0.05 eV wide. Within that stretch it comes nearest at 6.64 eV, where ε is −2.0 + 4.3i nearly perpendicular to the bc plane and 1.5 + 4.8i along b."]}, "run_times": {"this_property": ["r²SCAN single point with independent-particle optics (8 atoms, 324 k-points, 143 bands, k·p interpolation between the k-points): 3.1 min on 4 vCPUs (Intel Xeon)."]}}